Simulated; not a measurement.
{"formula": "Sc4Pd2Zn", "space_group": "R-3m", "property": "orbital make-up of the electronic states", "method": {"name": "r²SCAN, with Löwdin's projections of the states", "program": "our DFT code", "known_error": "In our tests on 61 crystals, our DFT code and VASP agreed within 0.05 eV on a centre and 1 point on a share nine times in ten, but another choice of orbitals often changes a share by 10 to 60% of itself, and typically moves a centre by 0.1 eV, or by 0.3 for an early metal's d and 0.7 for a metal's p."}, "notes": ["Our DFT code projects the states on free atoms' orbitals, made orthogonal by Löwdin's method, and our own script averages over energy, so counts and shares are approximate.", "A shell's centre is the mean energy of the middle 80% of its filled states, over all its element's atoms, and its marks are the means around their 10% and 90% points. Its count includes its share of the bonds, so a formally empty shell has one too.", "In our tests against measurement (in arXiv:1505.05245 and arXiv:2007.11150), r²SCAN put the d states of Zn and Cd 1.6 to 3.2 eV too high.", "Energies are from the Fermi level, and states are counted down to −12 eV, or −17 for Sc 3d and Zn 3d. A shell may have gaps between its marks, so its centre is a mean and needn't be a level. Weight in a distant band can pull a mark far out, and the centre too.", "Densities of states are of both spins, and are converged to about 5%, except beside narrow peaks and in dips. Those at the Fermi level are averaged over about 0.1 eV, so beside a steep edge they take in its tail.", "The rest of the states lies in shells that aren't named, such as most elements' outer s, or in no orbital, as between the atoms. Most metals' empty p shells aren't projected on, so their neighbours' counts and shares take in part of that weight.", "The d shell of Sc is wide enough to take in part of the neighbours' states, so its weight in the filled states and at the Fermi level can be too high."], "values": {"filled_shells": {"Sc 3d": {"electrons_per_atom": 1.8, "centre_eV": -1.83, "lower_mark_eV": -4.3, "upper_mark_eV": -0.3}, "Pd 4d": {"electrons_per_atom": 9.2, "centre_eV": -3.87, "lower_mark_eV": -4.3, "upper_mark_eV": -3.3}, "Zn 3d": {"electrons_per_atom": 9.9, "centre_eV": -7.34, "lower_mark_eV": -7.4, "upper_mark_eV": -7.3}}, "states_at_the_fermi_level_per_eV_per_atom": 0.61, "mean_states_per_eV_per_atom_in_ranges_from_the_fermi_level": {"−1.5 to 0 eV": 0.59, "−0.3 to 0 eV": 0.58, "0 to 0.3 eV": 0.86, "0 to 1.5 eV": 1.16}, "shares_at_the_fermi_level_percent": {"Sc 3d": 69, "Pd 4d": 5, "the rest": 26}, "states_at_the_fermi_level_per_eV_per_atom_of_its_element": {"Sc 3d": 0.74, "Pd 4d": 0.098, "Zn 3d": 0.017}}, "structure": {"cell": {"a": 4.644, "c": 22.355}, "sites": [["Sc", "6c", 0, 0, 0.1282], ["Sc", "6c", 0, 0, 0.3799], ["Pd", "6c", 0, 0, 0.2528], ["Zn", "3a", 0, 0, 0]], "relaxed_in": "r²SCAN", "starting_structure": "a calculated one from the Alexandria database"}, "ground_state": {"method": "r²SCAN", "program": "our DFT code", "energy_above_hull_meV_per_atom": 83, "magnetic_order": "none"}, "notes_on_the_results": {"notes": ["Within 1.5 eV of the Fermi level the density of states, per eV and atom and averaged over about 0.1 eV, is highest (1.75) at +0.65 eV. Within 1.5 eV of the Fermi level it is lowest (0.27) at −1.30 eV."]}, "run_times": {"this_property": ["Our DFT code, r²SCAN single point with density of states (7 atoms, 9×9×9 k-mesh, 17×17×17 k-mesh for the density of states): 27 s on 16 vCPUs (Intel Xeon)."]}}